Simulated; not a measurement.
{"subject": "InAs with C on 3.7% of the In sites (6.6×10²⁰ cm⁻³)", "series": ["Dopants on 3.7% of the In sites of InAs (6.6×10²⁰ cm⁻³)", "C on In in InAs"], "host": {"name": "InAs", "space_group": "F-43m", "conventional_vectors_ang": {"a": [6.082, 0.0, 0.0], "b": [0.0, 6.082, 0.0], "c": [0.0, 0.0, 6.082]}, "about": "Its lattice was relaxed beforehand in our DFT code, with r²SCAN+rVV10.", "conduction_edge_at": "Γ", "valence_edge_at": "Γ"}, "cell": {"about": "One neutral dopant in a periodic cell with the undoped lattice, so the dopants form an ordered array, all of them substitutional, with no pairs, clusters or compensating defects. It doesn't show whether so much can be dissolved, or how much of it would be active in a real sample. In particular, one neutral dopant can't form a negative DX centre by taking another's electron.", "formula": "In26As27C", "nearest_dopants_apart_ang": 12.9, "vectors_ang": [[0.0, 9.123, 9.123], [9.123, 0.0, 9.123], [9.123, 9.123, 0.0]]}, "structure": {"method": "r²SCAN in VASP 6.6.1 (our patched build), on a k-mesh of 3×3×3, through Γ, with our own optimiser. PBEsol first relaxed 6 starts with no symmetry in a cell of 64 atoms: the dopant on its site, with its neighbours moved out or in, with a bond broken in either of two ways, and shaken. r²SCAN then relaxed the lowest few there, each with the symmetry that it nearly had, and the best once more with no symmetry and a bond stretched. The lowest, and up to three others that might be lower at this concentration, were then relaxed in this cell. A form with less symmetry is taken only if it's lower by about 0.03 eV. In r²SCAN, a dopant whose valence differs from the replaced atom's began with a moment, and unless one is given lost it, or was lower without it. A hybrid's own relaxation, which wasn't run, might trap a carrier that this leaves free.", "site": "In site, beside 4 As", "point_group": "-43m", "keeps_the_site's_symmetry": true, "dopant's_move_ang": 0.0, "bonds_ang": ["As 2.163", "As 2.163", "As 2.163", "As 2.163"], "the_replaced_atom's_bonds_ang": ["As 2.634", "As 2.634", "As 2.634", "As 2.634"], "atoms_near_the_dopant_ang": ["C 0.000 0.000 0.000", "As 1.249 -1.249 -1.249", "As -1.249 1.249 -1.249", "As -1.249 -1.249 1.249", "As 1.249 1.249 1.249"]}, "lattice_strain": {"method": "r²SCAN in VASP 6.6.1 (our patched build): the doped cell's stress, less the undoped cell's and corrected for the plane waves' cutoff and the forces left on its atoms, over the host's stiffness. This is the strain that would free the cell, to first order, averaged over the dopant's orientations. It includes the free carriers' own effect. The bands below are at the undoped lattice, and the gap's further change is the undoped host's under this strain, in r²SCAN.", "known_error": "Against measured lattices, for 17 dopants in Si, Ge, diamond, GaAs, GaSb and two oxides, the median error in the strain over the dopants' density was 0.25 Å³, or 9%, with every sign right, which passed our check. In those oxides, Nb's in SrTiO₃ was 1% too large, and Sn's in In₂O₃ 37% too small. It has no layered host.", "mean_linear_strain_percent": -0.697, "linear_strain_over_the_dopants'_density_ang3": -10.59, "gap's_further_change_eV": 0.115}, "bands": {"method": "Each method is a self-consistent run in VASP 6.6.1 (our patched build) on the structure above, with a Gaussian smearing of 0.08 eV and no spin–orbit coupling. Our own script unfolds its orbitals by projecting them on the host's Bloch states. A doped cell's band edge is where most of the weight of the host's edge state has gone, so the dopant's own states may lie in the gap beyond it. Where the dopant splits degenerate states, an edge or valley is the mean of those that fold onto one k-point of the cell. Changes are from the same cell with no dopant, and an edge's own shift is against the mean potential at the cores of the host's atoms beyond the dopant's neighbours. A share on an atom is that of the weight within all the atoms' spheres. Carriers count as free where over half of their orbital (or 35%, if that gives a whole number of them) lies on the host's few states nearest the edge, or nearly all on its nearest dozen, and the edge itself holds some. Two filled orbitals that share one such state evenly count as one. The plane waves reach 430 eV, with the PAW files As_GW, C_GW and In_d_GW.", "known_error": "Which of a dopant's carriers are bound, and its own levels, weren't checked against measurements, and one dopant in a cell can't be a mixture of charge states. Mo on 6.25% of In₂O₃'s In sites has no free electrons here in HSE06, though measured Mo-doped films have 2 to 5×10²⁰ cm⁻³. In our tests on F in ZnO and Al in Si, a cutoff of 620 eV with finer grids moved the meta-GGAs' change of gap, Fermi level and mass by at most 1%. For Al in 54 atoms of Si, a finer k-mesh moved HSE06's by 3%, 1% and under 1%. The array's shape matters. For 147 dopants in two shapes of cell, scaled to one concentration, r²SCAN's change of gap differed by a median of 0.012 eV (28% of it), and for one in ten by over 0.04 eV, or more than its own size. ", "HSE06, a screened hybrid": {"k_mesh": "2×2×2, through Γ", "spin": "It was run without spin.", "outcome": "The dopant mixes so strongly with the host's conduction band that its electrons are neither clearly free nor clearly bound, so they are given no number, Fermi level or mass.", "undoped_gap_eV": 0.399, "conduction_edge": {"note": "It isn't well defined, since the dopant spreads its weight over levels that lie well apart.", "split_between": [{"shift_eV": -0.737, "weight_percent": 51}, {"shift_eV": 0.557, "weight_percent": 44}]}, "valence_edge": {"shift_eV": -0.028, "weight_kept_percent": 94, "on_the_dopant_percent": 0.3}}, "r²SCAN, a meta-GGA": {"k_mesh": "6×6×6, through Γ", "spin": "It was run without spin.", "outcome": "The dopant mixes so strongly with the host's conduction band that its electrons are neither clearly free nor clearly bound, so they are given no number, Fermi level or mass.", "conduction_edge": {"note": "It isn't well defined, since the dopant spreads its weight over levels that lie well apart.", "split_between": [{"shift_eV": -0.676, "weight_percent": 51}, {"shift_eV": 0.532, "weight_percent": 45}]}, "valence_edge": {"shift_eV": -0.028, "weight_kept_percent": 94, "on_the_dopant_percent": 0.2}}, "TASK, a meta-GGA made for band gaps": {"k_mesh": "6×6×6, through Γ", "spin": "It was run without spin.", "outcome": "The dopant mixes so strongly with the host's conduction band that its electrons are neither clearly free nor clearly bound, so they are given no number, Fermi level or mass.", "conduction_edge": {"note": "It isn't well defined, since the dopant spreads its weight over levels that lie well apart.", "split_between": [{"shift_eV": -0.873, "weight_percent": 44}, {"shift_eV": 0.504, "weight_percent": 51}]}, "valence_edge": {"shift_eV": -0.022, "weight_kept_percent": 94, "on_the_dopant_percent": 0.3}}, "LAK, a meta-GGA made for gaps and bonding": {"k_mesh": "6×6×6, through Γ", "spin": "It was run without spin.", "outcome": "The dopant mixes so strongly with the host's conduction band that its electrons are neither clearly free nor clearly bound, so they are given no number, Fermi level or mass.", "conduction_edge": {"note": "It isn't well defined, since the dopant spreads its weight over levels that lie well apart.", "split_between": [{"shift_eV": -0.799, "weight_percent": 42}, {"shift_eV": 0.44, "weight_percent": 53}]}, "valence_edge": {"shift_eV": -0.02, "weight_kept_percent": 94, "on_the_dopant_percent": 0.3}}}, "run_times": ["PBEsol relaxation of a doped cell in VASP, 6 runs (64 atoms): 165 to 714 s each on 16 vCPUs (AMD EPYC, Intel Xeon).", "r²SCAN relaxation of a doped cell in VASP, 4 runs (54 to 64 atoms): 809 to 4,937 s each on 32 vCPUs (AMD EPYC).", "r²SCAN bands of the doped cell in VASP (54 atoms): 1,671 s on 32 vCPUs (AMD EPYC).", "r²SCAN stress of the doped cell in VASP (54 atoms): 4,435 s on 32 vCPUs (AMD EPYC).", "r²SCAN stress of the undoped cell in VASP (54 atoms): 4,797 s on 32 vCPUs (AMD EPYC).", "r²SCAN bands of the undoped cell in VASP (54 atoms): 2,042 s on 32 vCPUs (AMD EPYC).", "TASK bands of the doped cell in VASP (54 atoms): 2,764 s on 32 vCPUs (AMD EPYC).", "TASK bands of the undoped cell in VASP (54 atoms): 2,501 s on 32 vCPUs (AMD EPYC).", "LAK bands of the doped cell in VASP (54 atoms): 2,233 s on 32 vCPUs (AMD EPYC).", "LAK bands of the undoped cell in VASP (54 atoms): 1,898 s on 32 vCPUs (AMD EPYC).", "HSE06 bands of the doped cell in VASP (54 atoms): 17,034 s on 32 vCPUs (Intel Xeon).", "HSE06 bands of the undoped cell in VASP (54 atoms): 9,354 s on 32 vCPUs (Intel Xeon).", "HSE06 bands of the undoped cell with carriers in a uniform background in VASP (54 atoms): 8,385 s on 32 vCPUs (Intel Xeon)."]}